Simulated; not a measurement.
{"formula": "TlNbWO6", "space_group": "Imma", "property": "refractive index and optical absorption", "method": {"name": "r²SCAN by independent particles, moved to HSE06's gap, without excitons, local fields, phonons or spin–orbit coupling", "program": "dft", "known_error": "In our tests on 54 crystals with direct gaps over 1.2 eV, it missed the refractive index measured below the gap by 3% on average, while Abbe numbers were about a quarter too high, and absorption near the edge was often only half the measured."}, "notes": ["If p, d or f levels of Tl and W form a band edge, spin–orbit coupling mixes them, which can brighten a weak or forbidden transition, though not one that parity forbids.", "The onsets share the error of HSE06's gap. In our tests on 35 oxides of early transition metals to which it gave over 4 eV, HSE06's gap was always wider than the measured one, mostly an edge of absorption, by 1.0 eV on average.", "Coordinates of k are in the reciprocal axes of the conventional cell.", "The remaining notes are on the crystal's structure and ground state.", "In a wide-gap oxide of Ti, V, Nb, Ta, Mo or W, the gap in r²SCAN is typically 0 to 15% below the measured edge of absorption, by our tests.", "With spin–orbit coupling a gap in r²SCAN is usually too narrow, so it needn't be nearer the real one than the gap without."], "structure": {"cell": {"a": 7.285, "b": 7.351, "c": 10.394}, "sites": [["Tl", "4e", 0, 0.25, 0.6651], ["Nb", "4a", 0, 0, 0], ["W", "4c", 0.25, 0.25, 0.25], ["O", "4e", 0, 0.25, 0.3071], ["O", "4e", 0, 0.25, 0.9333], ["O", "16j", 0.1892, 0.067, 0.1282]], "relaxed_in": "r²SCAN", "starting_structure": "a calculated one from the Alexandria database"}, "values": {"refractive_index_at_long_wavelengths": 2.28, "electronic_permittivity": 5.2, "refractive_index_at_589_nm": 2.39, "refractive_index_at_589_nm_by_polarisation": {"along a": 2.37, "along b": 2.4, "along c": 2.39}, "birefringence_at_long_wavelengths": 0.03, "birefringence_at_589_nm": 0.032, "abbe_number": 17, "onset_of_direct_absorption_at_1_per_μm_eV": 4.44, "onset_above_band_gap_eV": 0.27, "onset_of_direct_absorption_at_10_per_μm_eV": 4.64, "direct_absorption_at_589_nm_per_μm": 0, "efficiency_of_an_ideal_solar_cell_0.5_μm_thick_by_direct_absorption_percent": 0.0}, "ground_state": {"method": "r²SCAN", "program": "dft", "energy_above_hull_meV_per_atom": 24, "magnetic_order": "none"}, "notes_on_the_results": {"notes": ["Every transition is moved up by 0.94 eV, which makes the least direct gap 4.30 eV, as in HSE06. The band gap in HSE06 is 4.16 eV, and without phonons nothing is absorbed between the two.", "The transition across r²SCAN's least direct gap, at a point near k = (0.25, 0, 1), is forbidden or nearly so: its Kane energy 2|p|²/m is under 0.01 eV. The first transition at that point whose mean Kane energy is 1 eV or more lies 0.50 eV higher.", "The polarisations' onsets lie close together: their spread, from where one reaches 1 per μm to where all do, is 0.07 eV.", "Up to 11 eV, the mean ε₂, smoothed by 0.1 eV, has peaks of 14 at 5.5 eV and 3.1 at 9.8 eV.", "Spin–orbit coupling, which is left out, narrows the band gap by 0.12 eV, but hardly changes the least direct one.", "The remaining notes are on the crystal's structure and ground state.", "The crystal lies 24 meV per atom above another structure of this formula, one from our own calculations in space group Ima2."]}, "run_times": {"this_property": ["HSE06 single point with band energies (18 atoms, 3×3×3 k-mesh, bands at 11 k-points): 37 s on 16 vCPUs (Intel Xeon).", "r²SCAN single point with independent-particle optics (18 atoms, 72 k-points, 36-point k-mesh for the optics, 154 bands, k·p interpolation between the k-points): 2.1 min on 4 vCPUs (Intel Xeon).", "r²SCAN single point with independent-particle optics (18 atoms, 72 k-points, 1 k-point for the optics, 50 empty bands): 33 s on 4 vCPUs (Intel Xeon).", "Together these used 20 vCPU-minutes."]}}